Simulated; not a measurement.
{"formula": "La2ScP3", "space_group": "P-3m1", "property": "electric field gradients and quadrupole couplings", "method": {"name": "r²SCAN", "program": "dft", "known_error": "In our tests on 74 crystals, 83 quadrupole couplings of various elements lay typically 10% from the measured ones, and within 25% four times in five, though small ones can be far off."}, "notes": ["The gradients are for atoms at rest. Vzz is the tensor's principal value of largest size. A coupling is the size of eQVzz/h, for the isotope's tabulated quadrupole moment Q (Stone, IAEA, INDC(NDS)-0833, 2021). A site's number counts its element's sites in the structure's order."], "caution": "Some of these results are doubtful; see the notes after them.", "structure": {"cell": {"a": 4.125, "c": 10.064}, "sites": [["La", "2d", "1/3", "2/3", 0.3202], ["Sc", "1a", 0, 0, 0], ["P", "1b", 0, 0, 0.5], ["P", "2d", "1/3", "2/3", 0.8583]], "relaxed_in": "r²SCAN", "starting_structure": "a calculated one from the Open Quantum Materials Database"}, "values": {"sites": {"La": {"Vzz_1e21_V_per_m2": -0.34, "asymmetry": 0.0, "isotope": "139La", "quadrupole_coupling_size_MHz": 1.69, "highest_NQR_line_MHz": 0.362}, "Sc": {"Vzz_1e21_V_per_m2": 0.2, "asymmetry": 0.0, "Vzz_axis": "along c", "isotope": "45Sc", "quadrupole_coupling_size_MHz": 1.06, "highest_NQR_line_MHz": 0.228}, "P1": {"Vzz_1e21_V_per_m2": 0.19, "asymmetry": 0.0}, "P2": {"Vzz_1e21_V_per_m2": -0.03}}}, "ground_state": {"method": "r²SCAN", "program": "dft", "energy_above_hull_meV_per_atom": 64, "magnetic_order": "none"}, "notes_on_the_results": {"notes": ["At La, P1 and P2, a coarser mesh of k-points may change the gradient by up to a quarter, or by 0.04 × 10²¹ V/m² where it is small.", "At P2 the asymmetry comes out as 0.00. Only Vzz is given as a value, and it shows only that the gradient is near zero, since in a metal so small a one may be mostly the k-mesh's noise."]}, "run_times": {"this_property": ["r²SCAN single point with electric field gradients (6 atoms, 3,087 k-points): 8 s on 16 vCPUs (AMD EPYC).", "r²SCAN single point with electric field gradients (6 atoms, 1,701 k-points): 18 s on 4 vCPUs (AMD EPYC).", "Together these used 3.3 vCPU-minutes."]}}